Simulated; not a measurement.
{"formula": "Y2Zn5Al3", "space_group": "Ibam", "property": "Bader charges", "method": {"name": "r²SCAN, with Bader's analysis of the density", "program": "our DFT code", "known_error": "In our tests on over 100 crystals, our DFT code's and VASP's mean charges of an element differed by 0.01 e in the median, and by about 0.3 e at most, in perchlorates, where our DFT code's match a calculation with all the electrons."}, "notes": ["Sites are numbered by element in the order of the structure's list, and are given only where an element's atoms differ by 0.05 e or more.", "A Bader charge is not an oxidation state: in a salt it's usually smaller, and in an alloy it also counts how the atoms share the space.", "Our own script averages the atoms' charges, and gives any maximum of the density on a bond between two like atoms of a non-metal or metalloid to those atoms.", "Electrons between the atoms, as in an electride, count as an atom's unless the density has a maximum there."], "structure": {"cell": {"a": 10.612, "b": 11.703, "c": 5.848}, "sites": [["Y", "8j", 0.2463, 0.1247, 0], ["Zn", "4a", 0, 0, 0.25], ["Zn", "8g", 0, 0.2586, 0.25], ["Zn", "8j", 0.1404, 0.3751, 0], ["Al", "4b", 0.5, 0, 0.25], ["Al", "8j", 0.1319, 0.8716, 0]], "relaxed_in": "r²SCAN", "starting_structure": "a calculated one from the Alexandria database"}, "values": {"mean_charges_e": {"Y": 1.64, "Zn": -1.1, "Al": 0.74}, "charges_of_unlike_sites_e": {"Zn1": -1.17, "Zn2": -0.69, "Zn3": -1.47, "Al1": 0.85, "Al2": 0.68}, "mean_basin_volumes_Å3": {"Y": 16.8, "Zn": 21.3, "Al": 13.8}}, "ground_state": {"method": "r²SCAN", "program": "our DFT code", "energy_above_hull_meV_per_atom": 28, "magnetic_order": "none"}, "run_times": {"this_property": ["Our DFT code, r²SCAN single point with Bader charges (20 atoms, 288 k-points): 27 s on 16 vCPUs (AMD EPYC)."]}}